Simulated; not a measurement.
{"formula": "Ca(N3)2·2H2O", "space_group": "P2_1/c", "property": "lattice thermal conductivity", "of": {"temperature_K": 300}, "method": {"name": "the phonons' Boltzmann equation with three-phonon, four-phonon and isotope scattering, and wave-like tunnelling between branches, on forces from r²SCAN+rVV10", "program": "The DFT code, phono3py 4.13 and FourPhonon 1.3, with our own scripts for the force constants", "known_error": "Our test against measurement left out runs that failed such a check."}, "notes": ["An element's sites are numbered in the order in which the structure lists them.", "Wavevectors q are in the reciprocal axes of the conventional cell.", "The remaining notes are on the crystal's structure and ground state.", "r²SCAN makes azides too stable beside N₂. So an azide can seem stable though the real one would release energy by giving off N₂.", "The gap in r²SCAN+rVV10 is typically 20 to 30% too narrow, by our tests."], "caution": "Some of these results are doubtful; see the notes after them.", "structure": {"cell": {"a": 7.819, "b": 6.017, "c": 11.688, "beta": 111.74}, "sites": [["Ca", "4e", 0.1693, 0.2465, 0.4879], ["O", "4e", 0.0111, 0.0883, 0.6168], ["O", "4e", 0.1361, 0.5822, 0.6108], ["N", "4e", 0.2015, 0.5727, 0.3546], ["N", "4e", 0.3214, 0.1124, 0.3404], ["N", "4e", 0.3599, 0.6027, 0.373], ["N", "4e", 0.3583, 0.5846, 0.0992], ["N", "4e", 0.4816, 0.1003, 0.3707], ["N", "4e", 0.486, 0.1261, 0.1093], ["H", "4e", 0.0743, 0.7013, 0.8718], ["H", "4e", 0.0898, 0.0423, 0.7012], ["H", "4e", 0.1881, 0.5215, 0.6952], ["H", "4e", 0.229, 0.6942, 0.6089]], "relaxed_in": "r²SCAN+rVV10", "starting_structure": "a measured one from the Crystallography Open Database"}, "values": {"conductivity_W_per_m_K": null}, "ground_state": {"method": "r²SCAN+rVV10", "program": "dft", "energy_above_hull_meV_per_atom": 239, "magnetic_order": "none"}, "notes_on_the_results": {"notes": ["The conductivity isn't settled, since much of the heat would pass by tunnelling between modes, which this method overestimates in a crystal of weakly bound layers, chains or molecules.", "The solution itself came to 1.88 W/(m K), as a mean over directions. That and the figures below may be far off, and count as no values. The force constants were fitted to the forces in 70 randomly displaced supercells, with Born charges found by perturbation theory with r²SCAN.", "By direction, the solution came to 2.11 W/(m K) along a, 1.85 along b and 1.49 along c, and its principal values are 1.48, 1.85 and 2.31. The lowest lies 8° from c. The lowest isn't settled, since much of it is tunnelling between modes, which this method overestimates across weakly bound layers or chains.", "The heat capacity is 2.32 MJ/(m³ K). In displacements as large as classical thermal motion's, the cubic forces are 18% of the harmonic ones. The strongest bonds set that figure, which says little of a loosely held atom. Over all the modes, most of which carry little heat, the phonons' widths are on average 6.5% of their frequencies, and would be 2.1% without four-phonon scattering. Four-phonon collisions make 31% of the scattering of those that carry the heat.", "Half of the heat is carried by phonons below 61 cm⁻¹, and nine tenths below 124, in a spectrum that reaches 3350 and whose widest gap runs from 2277 to 3094. Half is carried by free paths of over 14 nm, in modes that hold 0.65% of the heat capacity. Half is carried by phonons that are faster than 3.1 km/s, and half by those that live longer than 3.4 ps. These medians follow whichever modes still carry the heat, so more scattering can raise them.", "By frequency, 23% of the heat is carried below 40 cm⁻¹, and from there, in steps of 20 cm⁻¹, the shares are 26, 29, 8, 3, 4, 1 and 1%, with 4% above 180. By branch, counted from the lowest at each wavevector, the first 6 carry 24, 25, 12, 13, 12 and 1%, and the other 150 together 14%.", "These are the 8 modes with the largest shares of the heat on this mesh of 75 wavevectors, each with its number of equivalent wavevectors, its frequency, speed and lifetime, and their joint share: branch 3 at q = (0, 1/5, 0), ×2, 63 cm⁻¹, 5.2 km/s, 4.9 ps, 5.0%; branch 5 at q = (0, 0, 1/3), ×2, 57 cm⁻¹, 5.4 km/s, 4.9 ps, 4.7%; branch 4 at q = (1/5, 0, 0), ×2, 68 cm⁻¹, 7.0 km/s, 3.0 ps, 4.0%; branch 1 at q = (1/5, 0, 0), ×2, 27 cm⁻¹, 3.4 km/s, 12 ps, 3.9%; branch 2 at q = (0, 0, 1/3), ×2, 27 cm⁻¹, 2.6 km/s, 17 ps, 3.9%; branch 2 at q = (0, 1/5, 0), ×2, 42 cm⁻¹, 3.7 km/s, 6.7 ps, 3.5%; branch 4 at q = (1/5, 0, −1/3), ×2, 62 cm⁻¹, 6.0 km/s, 2.8 ps, 3.2%; branch 2 at q = (1/5, 0, −1/3), ×2, 37 cm⁻¹, 3.6 km/s, 7.4 ps, 3.2%. The modes nearest Γ also stand for the longer waves that the mesh misses, so their shares, and those of the lowest frequencies, depend on the mesh. The four-phonon rates are sampled at random, so the lifetime and share of a mode that is scattered mostly that way can be far off.", "It would be 41% higher without four-phonon scattering, the same with one isotope of each element, and the same by relaxation times. Tunnelling between modes gives 35% of it, or 0.66 W/(m K), which is left out of the shares of the heat above. Our own correction for the longest sound waves, which phono3py's mesh samples poorly, gives 16% of the conductivity. In grains of 100 nm, whose walls scatter every phonon, it is 1.69 W/(m K), or 90% as much. That includes 0.66 W/(m K) of tunnelling, which was calculated again with the walls' scattering added to the modes' widths. Of the heat in those grains, tunnelling aside, half is carried below 62 cm⁻¹ and nine tenths below 128, and the lowest three branches carry 58%. Tunnelling isn't calculated again for the mean values without four-phonon scattering and with one isotope of each element, but is held at 0.66 W/(m K).", "By the fitted force constants, the lowest optical mode at Γ is 52 cm⁻¹, moving the atoms mostly along b, with 55% of its kinetic energy on N (12% on N6 and 11% on N4), 27% on Ca and 17% on O; and the lowest mode of the waves that double the cell, at q = (0, 0, 1/2), is 34 cm⁻¹, moving the atoms mostly along b, with 54% of its kinetic energy on N (10% on N4), 26% on Ca and 19% on O. Under 40 cm⁻¹ the fit can be off by tens of cm⁻¹, and can hide a weak instability. A mode can be low because its atoms are heavy, so these shares needn't show which atom is held most loosely.", "At 300 K its phonons are strongly damped. Heat then also shifts their frequencies, which is left out, and can change the value by a third or more. The widths and the four-phonon share may be too high, and the conductivity too low, since the crystal has stiff bonds, with phonons up to 3350 cm⁻¹, and where such bonds swing, as in a molecular ion, this method can overstate four-phonon scattering. Hydrogen's zero-point motion is large, and its effect on the force constants is left out. In our test, r²SCAN gave LiH 1.5 times its measured conductivity, and NaH 3 times a pressed pellet's.", "A separate calculation of its harmonic spectrum, by frozen waves, found no imaginary mode at its own wavevectors."]}, "run_times": {"this_property": ["Drawing of randomly displaced supercells: 7 s on 4 vCPUs (AMD EPYC).", "r²SCAN+rVV10 single point, 74 runs: from 7 s (156 atoms, 2 k-points) to 85 s (260 atoms, 4 k-points) on 16 vCPUs, summing to 28 min.", "r²SCAN DFPT permittivity and Born charges with their ground state (52 atoms, 24 k-points, further k-points of its own for the field's response): 24 s on 16 vCPUs (Intel Xeon).", "phono3py and FourPhonon, phonon Boltzmann transport with three-phonon scattering and randomly sampled four-phonon processes, after a fit of force constants to given forces (52 atoms, 75 three-phonon q-points): 24 min on 16 vCPUs (AMD EPYC).", "Together these used 14 vCPU-hours."]}}